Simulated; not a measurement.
{"fragment": "CH3OH", "formula": "CH4O", "covered_by": "F*, 12 in the cell, or 11.6 a nm²", "face": "Ir(111)", "about": "Part of a network of reactions for the thermal atomic layer deposition of Ir on itself. The slab was cut from the crystal at rev-vdW-DF2's lattice (a = 3.859 Å), and is 11.1 Å thick, with its lowest 67% of atoms held. In rev-vdW-DF2's tests of this slab with Cl, CO and an adatom, a finer k-mesh than the energies' moved an energy of adsorption by up to 0.02 eV (1.0%), a wider cell (where the site was the same) by 0.05 eV (2.3%), and more held layers by 0.06 eV (2.9%), where the percentages are of those energies' mean size.", "method": "Plane-wave PAW DFT in our DFT code. rev-vdW-DF2 made the structures and vibrations, from starts that learned potentials proposed, and r²SCAN+rVV10, optB88-vdW and RPBE are single points on those structures. optB88-vdW is close kin to rev-vdW-DF2, so their agreement shows little. RPBE has no dispersion, so it binds large fragments too weakly, to the slab and to each other. A star marks what is adsorbed. Energies are electronic, with no zero-point energy unless they say so. PET-MAD ran with D3 dispersion. The slab is Ir96, with its lowest 64 atoms held, in a cell of 1.03 nm² by 27.5 Å, with a dipole correction. Its k-mesh is 2×2 shifted for structures and 3×3 shifted for energies, which are extrapolated from a Gaussian smearing of 0.2 eV. Each energy had a search for lower electronic states. rev-vdW-DF2's also tested for a magnet, and the other methods have spin only where it found one. In a bond or a structure the slab's atoms are marked (s) and the layer's (l), and z is from the slab's highest atom under the layer alone. Atoms count as bonded within 1.22 times the sum of their covalent radii plus 0.1 Å, and hollows of different stacking aren't told apart. Wavenumbers are with the slab held still, so by the reduced mass the stretch of a bond to one of its atoms is too low, by up to about half where that atom is much the lighter. The layer is held still too, so the stretch of a heavy atom's bond to one of its light atoms can be several times too low. The layer's copies are spectators, and whatever the equation names is added to them. Every structure has that same count, which stay whole on the slab but are arranged anew, and its energy is taken against the layer alone, as its own search arranged it, which needn't be the lowest way. What is added can squeeze the spectators into the rest of a small cell, which can cost more than on a wide face at this coverage. Only a metal atom that is added, bare or in a complex, may bond to spectators, and not if one of its ligands is their like. Any other bond to one counts as another species, and so as another step. Whether such a layer would form, or last at a process's temperature, isn't tested here.", "the_layer_alone_in_rev-vdW-DF2": {"copies_by_their_bonds": {"F to 1 Ir": 12}}, "known_errors": ["Against 9 binding energies of H, O and small molecules on Ru, Rh and Ir, derived from measurements, the mean absolute error was 0.33 eV (29% of the mean size) in rev-vdW-DF2, 0.49 (43%) in r²SCAN+rVV10, 0.33 (29%) in optB88-vdW and 0.29 (25%) in RPBE. In rev-vdW-DF2, all of them were too strong. RPBE's error is mostly that of NH₃ and two alkanes, which it binds too weakly or not at all. In rev-vdW-DF2, 7 differences between them of over 0.2 eV (0.61 on average) were 25% off, and 100% had the right sign. So rev-vdW-DF2 missed our pass mark (0.2 eV and 25%, with differences under 50% off and 85% right in sign). Trends between faces are barely tested. No measured case had a halogen, a precursor or a large ligand, or was on Mo or a compound.", "That check is of clean faces. Among spectators only two values were checked, water's binding among O on Ru and CO's barrier to burning among O on Rh (with 0.44 of a layer, against the measured 0.5), and the mean absolute error was 0.18 eV (20% of the mean size) in rev-vdW-DF2, 0.33 (37%) in r²SCAN+rVV10, 0.18 (21%) in optB88-vdW and 0.27 (30%) in RPBE. These are too few for a pass.", "A lower arrangement may exist. A fragment that is no step's reactant has seldom had such a start.", "Of 161 random states and tops on covered faces, a search twice as long from another seed found one lower by over 0.1 eV for 29 (18%), by 1.12 eV at most, and only a higher one for 25. It found one for 1 of the 2 that had none.", "In 14 random cases with no spin in the narrower cells, VASP's r²SCAN+rVV10 gave the saddles' heights over their two ends within 0.008 eV of this program's on average (1.0% of their mean size), and 0.04 eV at worst."], "search": "The learned potential PET-MAD relaxed 72 starts, and then 32 changes to the lowest. Another learned potential relaxed the lowest again. DFT relaxed 3 of the proposed structures.", "reaction": "CH3OH(g) → CH3OH*", "its_energy_eV": {"covered": {"rev-vdW-DF2": -1.94, "r²SCAN+rVV10": -2.25, "optB88-vdW": -2.01, "RPBE": -0.95, "range": "1.30 eV, 73% of their mean size (0.31 eV without RPBE)", "signs": "agree"}, "clean": {"rev-vdW-DF2": -0.71, "r²SCAN+rVV10": -0.9, "optB88-vdW": -0.73, "RPBE": -0.04}}, "rise_from_the_clean_face_eV": {"rev-vdW-DF2": -1.23, "r²SCAN+rVV10": -1.35, "optB88-vdW": -1.28, "RPBE": -0.91, "range": "0.44 eV, 37% of their mean size (0.12 eV without RPBE)", "signs": "agree"}, "in_rev-vdW-DF2": {"bonded": "O to 1 Ir", "bonded_on_the_clean_face": "O to 1 Ir", "bonds_to_the_slab_Å": {"O5–Ir(s)": [2.08]}, "own_bonds_Å": {"C1–H2": 1.1, "C1–H3": 1.1, "C1–H4": 1.1, "C1–O5": 1.45, "O5–H6": 1.01}, "bader_charge_e": 0.28, "bader_charges_e": {"C1": 0.43, "H2": 0.08, "H3": 0.07, "H4": 0.06, "O5": -1.01, "H6": 0.65}, "work_function_eV": {"the_layer_alone": 8.29, "with_it": 7.33}, "wavenumbers_cm-1": "103 137 192 237 259 407 705 952 1113 1126 1348 1404 1410 1426 2924 3014 3025 3049", "to_the_nearest_spectators_Å": ["H6–F(l) 1.62", "H6–F(l) 2.31", "O5–F(l) 2.68"], "structure_Å": "C1 0.00 0.00 2.99; H2 -0.34 0.23 4.01; H3 0.08 -1.09 2.86; H4 0.95 0.51 2.79; O5 -1.03 0.46 2.08; H6 -1.40 1.37 2.32; Ir(s) -0.91 0.38 0.01; F(l) -2.26 2.69 1.94; F(l) 0.43 2.74 1.90; F(l) -3.71 0.39 1.89"}, "run_times": ["a search for a fragment's layers with the learned potential PET-MAD (118 atoms): 2,085 s on 16 vCPUs (AMD EPYC).", "anneals by molecular dynamics, and relaxations with a learned potential, and not DFT (108 atoms): 127 s on one shared H100.", "relaxations with a learned potential, and not DFT, 2 runs (108 to 114 atoms): 1 to 2 s each on one shared H100.", "rev-vdW-DF2 relaxation of a slab in our DFT code, 7 runs (108 to 114 atoms): 71 to 664 s each on 16 vCPUs (AMD EPYC, Intel Xeon).", "rev-vdW-DF2 single point on a slab in our DFT code, with a search for lower electronic states, 3 runs (108 to 114 atoms): 63 to 714 s each on 16 vCPUs (AMD EPYC, Intel Xeon).", "a search for a fragment's poses with the learned potential PET-MAD (102 atoms): 256 s on 16 vCPUs (AMD EPYC).", "a search for a fragment's poses among spectators with the learned potential PET-MAD (114 atoms): 525 s on 16 vCPUs (Intel Xeon).", "r²SCAN+rVV10 single point on a slab in our DFT code, with a search for lower electronic states, 2 runs (108 to 114 atoms): 305 to 320 s each on 16 vCPUs (AMD EPYC).", "optB88-vdW single point on a slab in our DFT code, with a search for lower electronic states, 2 runs (108 to 114 atoms): 67 to 250 s each on 16 vCPUs (AMD EPYC, Intel Xeon).", "RPBE single point on a slab in our DFT code, with a search for lower electronic states, 2 runs (108 to 114 atoms): 52 to 63 s each on 16 vCPUs (AMD EPYC).", "rev-vdW-DF2 force constants of an adsorbate by finite differences in our DFT code (114 atoms): 2,840 s on 16 vCPUs (Intel Xeon)."]}